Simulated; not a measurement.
{"formula": "Ca2AgCuF8", "space_group": "P-1", "property": "magnetic ordering temperature, exchange couplings and magnons", "method": {"name": "r²SCAN+U (U = 3 eV on Cu) fit to collinear orders' energies, with a classical Monte Carlo", "program": "The DFT code and UppASD 6.0.2", "known_error": "Our tests had too few crystals with such spins to give its error."}, "notes": ["These values belong to the calculated collinear order, which may well not be the real one, and another order would have others.", "The couplings are from the energies of collinear orders, with the relaxed crystal held. 22 runs were made, in cells of up to 24 atoms. The k-meshes have 36 to 60 points.", "The Curie–Weiss temperature is much rougher than an ordering temperature, and can have the wrong sign where couplings compete.", "With the same couplings, quantum spins S would have mean-field and Curie–Weiss temperatures (S + 1)/S times as large as these classical ones.", "With a U the couplings and magnons may still be too strong. Classical spins order too low, which can hide that in the temperature.", "The remaining notes are on the crystal's structure and ground state.", "r²SCAN+U can choose the wrong magnetic order, or give one to a crystal that really has none.", "Where Cu is beyond divalent, the gap and the moments can be false: r²SCAN with a U gave both to LaCuO₃, whose films are paramagnetic metals (Wang et al., arXiv:2504.07369, 2025)."], "caution": "Some of these results are doubtful; see the notes after them.", "structure": {"cell": {"a": 3.903, "b": 5.325, "c": 7.79, "alpha": 82.4, "beta": 88.92, "gamma": 82.18}, "sites": [["Ag", "1a", 0, 0, 0], ["Ca", "2i", 0.4971, 0.49, 0.2558], ["Cu", "1b", 0, 0, 0.5], ["F", "2i", 0.053, 0.2681, 0.7782], ["F", "2i", 0.0572, 0.225, 0.2945], ["F", "2i", 0.4075, 0.7616, 0.4716], ["F", "2i", 0.449, 0.7464, 0.9745]], "relaxed_in": "r²SCAN+U (U = 3 eV on Cu)", "starting_structure": "a calculated one from the Alexandria database"}, "values": {"curie_temperature_K": null}, "ground_state": {"method": "r²SCAN+U", "program": "dft", "energy_above_hull_meV_per_atom": 37, "magnetic_order": "ferrimagnetic"}, "notes_on_the_results": {"notes": ["Without a U, this fit gave KCuF₃ five times its measured temperature, so with spins on Cu none of the figures below is given as a value.", "They are fitted to E = −Σ J e·e over pairs of unit vectors, so a positive J favours parallel spins. There are 12 couplings, out to 7.8 Å, which take in those of longer bonds. Of the couplings, 2 are too small to tell from none, and taken as none. The fit has no separate term for 8 bonds within that reach, the shortest at 5.57 Å, so their couplings are either missing or taken in by others. The fit misses the energies by 0.00 meV per spin, where those energies span 2.0 meV per spin. The spins are Ag 1.0 and Cu 1.0 μB, by the orders' net moments. Divalent silver is like divalent copper, for which KCuF₃ came out over four times too warm, and it has hardly been tested here.", "The chief couplings in meV, each with the first atom's number of such neighbours and how their spins lie: Ag–Cu +0.19 (2 at 3.90 Å, opposed), −0.60 (2 at 5.46 Å, opposed), −0.05 (2 at 6.17 Å, opposed), −0.01 (2 at 6.94 Å, opposed); Ag–Ag +0.58 (2 at 3.90 Å, parallel), +0.01 (2 at 5.32 Å, parallel), −0.10 (2 at 6.16 Å, parallel); Cu–Cu +0.08 (2 at 3.90 Å, parallel), −0.02 (2 at 6.16 Å, parallel), 0.00 (2 at 7.79 Å, parallel).", "All of one atom's couplings add up to: Ag +1.93, Cu +1.05 meV. In such a sum each counts as positive where it favours this order. In the model, parallel spins lie 0.95 meV per spin above this order, with the structure held.", "Cooled in UppASD, the model ends in a spiral or canted state, under 0.01 meV per spin below this order. That gain is 0.6% of the cooled state's energy. In that state the Ag–Cu pairs at 3.90 Å that are opposed in this order have a mean cosine of −0.77, and the Ag–Ag pairs at 6.16 Å that are parallel in this order have a mean cosine of +0.17.", "In a classical Monte Carlo (UppASD) the cooled state orders at 1.7 K, against 6.4 K in mean field. That state isn't the collinear order that was calculated. In one direction the order has next to no stiffness, so the Monte Carlo's figure depends much on the shape of the sample that was simulated, and isn't given as a value. The Curie–Weiss temperature is −1.6 K for these classical spins.", "The remaining notes are on the crystal's structure and ground state.", "The crystal has moments on Ag, which has no U, and in our tests on such compounds the gap in r²SCAN+U was typically a third of HSE06's."]}, "run_times": {"this_property": ["r²SCAN+U single point, 2 runs (12 atoms, 60 k-points, spin-polarised): 13 to 17 s each on 4 vCPUs (AMD EPYC).", "r²SCAN+U single point, 20 runs (24 atoms, spin-polarised): from 9 s (40 k-points) to 17 s (36 k-points) on 16 vCPUs (AMD EPYC), summing to 4.3 min.", "UppASD, classical Heisenberg Monte Carlo temperature scan with the model's ground state (2 spins and 14 couplings per cell, supercells of some thousands of spins): 54 s on 16 vCPUs (AMD EPYC).", "Together these used 85 vCPU-minutes."]}}